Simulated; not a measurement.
{"formula": "VNi5Rh6", "space_group": "Immm", "property": "plasma frequency and Fermi velocity", "method": {"name": "r²SCAN", "program": "The DFT code and BoltzTraP2 26.3.1", "known_error": "In our tests on 28 metals, its plasma frequencies missed the measured ones by 13% in the median and were mostly too high, most of all in the magnets Fe and FeSn, at 1.7 and 2.6 times the measured."}, "notes": ["BoltzTraP2 interpolated the bands from 4246 irreducible k-points. The sums over the Fermi surface are at 300 K, without spin–orbit coupling. The plasma frequency is Drude's, unscreened. All electrons are taken to have one mean free path λ, which isn't calculated. Correlations that make electrons heavier are left out.", "These are the figures of the magnetic order that is given, and can change much with that order.", "The remaining notes are on the crystal's structure and ground state.", "r²SCAN can give a metal moments that are too large, or that the real one lacks, and can choose the wrong order."], "values": {"plasma_frequency_eV": 4.33, "rms_fermi_velocity_1e5_m_per_s": 3.05, "resistivity_times_mean_free_path_1e-16_ohm_m2": 9.09, "lowest_plasma_frequency_eV": 4.3, "highest_plasma_frequency_eV": 4.36, "resistivity_times_mean_free_path_along_best_axis_1e-16_ohm_m2": 8.63, "resistivity_times_mean_free_path_along_worst_axis_1e-16_ohm_m2": 9.9, "spin_polarisation_of_current_percent": -3}, "structure": {"cell": {"a": 3.75, "b": 7.159, "c": 11.192}, "sites": [["V", "2a", 0, 0, 0], ["Ni", "2d", 0.5, 0, 0.5], ["Ni", "4i", 0, 0, 0.3356], ["Ni", "4j", 0.5, 0, 0.1679], ["Rh", "4h", 0, 0.2542, 0.5], ["Rh", "8l", 0, 0.2478, 0.1672]], "relaxed_in": "r²SCAN", "starting_structure": "a calculated one from the Alexandria database"}, "ground_state": {"method": "r²SCAN", "program": "dft", "energy_above_hull_meV_per_atom": 51, "magnetic_order": "ferrimagnetic"}, "notes_on_the_results": {"notes": ["The plasma frequency is 4.36 eV along a, 4.34 along b and 4.30 along c, with a root mean square of 4.33.", "The resistivity times λ is 8.63 × 10⁻¹⁶ Ω m² along b, 8.85 along a and 9.90 along c, with a harmonic mean of 9.09.", "The mean plasma frequency is 3.02 eV for the majority spin and 3.10 eV for the minority spin, which add in squares. In these sums the two spins have 0.27 and 0.70 states per eV and atom, with root-mean-square velocities of 4.02 and 2.57 × 10⁵ m/s. With one relaxation time, the current's spin polarisation is 3%, in favour of the minority spin."]}, "run_times": {"this_property": ["r²SCAN single point with band energies, 25 runs (12 atoms, 675 k-points, spin-polarised): from 25 s (bands at 302 k-points) to 1.8 min (bands at 354 k-points) on 16 vCPUs, summing to 27 min.", "BoltzTraP2, band interpolation and Boltzmann transport, 4 runs (12 atoms, 25 bands): from 9 s (98 irreducible k-points) to 28 s (1,513 irreducible k-points) on 4 vCPUs (AMD EPYC), summing to 62 s.", "BoltzTraP2, band interpolation and Boltzmann transport (12 atoms, 25 bands, 4,246 irreducible k-points): 2.2 min on 32 vCPUs (AMD EPYC).", "Together these used 8.4 vCPU-hours."]}}